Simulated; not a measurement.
{"series": "Ions by the loss of X from Ga(O)X, in the gas", "what_changes": "the ligand X", "about": "These values are gathered from the members' own records, and the series may have further members that aren't given here. A pair of members is compared in the methods that have both. The methods disagree on it if two put it in opposite orders, each by more than any stated margin, and it's otherwise too close to tell if one is within that margin. Signs are counted likewise. A percentage is null where the mean size is within the margin. Agreement between methods doesn't show that they're right.", "quantities": [{"quantity": "the threshold at 0 K of dissociative attachment, with the electron on what is lost, in eV", "methods_and_checks": ["A threshold is the least energy that an electron has to bring for the parts at rest, with no barrier or resonance calculated, and a negative one means that the step gives out energy. Single points in PySCF, in a triple-zeta basis with diffuse functions (quadruple zeta for CCSD(T)), on ωB97X-D3(BJ) structures, with a shared spin–orbit shift and, unless the value is vertical, zero-point energy. A member may never have been made. Each ion has the lowest form that any start reached. Other isomers weren't searched for, and may lie lower. Thresholds of attachment aren't checked against measurements."], "members": [{"member": "e⁻ + Ga(O)H → GaO + H⁻ (X = H)", "ωB97M-V": 2.17, "PBE0-D3(BJ)": 2.26, "r²SCAN-D4": 2.26, "B2GP-PLYP-D3(BJ)": 2.66, "CCSD(T)": 2.36}, {"member": "e⁻ + Ga(O)Me → GaO + CH3⁻ (X = Me)", "ωB97M-V": 2.82, "PBE0-D3(BJ)": 2.9, "r²SCAN-D4": 2.86, "B2GP-PLYP-D3(BJ)": 3.16, "CCSD(T)": 2.92}, {"member": "e⁻ + GaOF → GaO + F⁻ (X = F)", "ωB97M-V": 1.24, "PBE0-D3(BJ)": 1.27, "r²SCAN-D4": 1.34, "B2GP-PLYP-D3(BJ)": 1.52, "CCSD(T)": 1.41}, {"member": "e⁻ + GaOCl → GaO + Cl⁻ (X = Cl)", "ωB97M-V": 0.03, "PBE0-D3(BJ)": 0.11, "r²SCAN-D4": 0.12, "B2GP-PLYP-D3(BJ)": 0.38, "CCSD(T)": 0.21}, {"member": "e⁻ + GaOBr → GaO + Br⁻ (X = Br)", "ωB97M-V": -0.24, "PBE0-D3(BJ)": -0.15, "r²SCAN-D4": -0.14, "B2GP-PLYP-D3(BJ)": 0.15, "CCSD(T)": -0.07}, {"member": "e⁻ + GaOI → GaO + I⁻ (X = I)", "ωB97M-V": -0.55, "PBE0-D3(BJ)": -0.44, "r²SCAN-D4": -0.43, "B2GP-PLYP-D3(BJ)": -0.08, "CCSD(T)": -0.37}, {"member": "e⁻ + GaO(OH) → GaO + OH⁻ (X = OH, hydroxo)", "ωB97M-V": 1.95, "PBE0-D3(BJ)": 2.02, "r²SCAN-D4": 2.03, "B2GP-PLYP-D3(BJ)": 2.24, "CCSD(T)": 2.07}], "agreement": {"margin": 0.05, "all methods": {"on_each_member's_sign": {"agree": 5, "disagree": 1, "too_close_to_tell": 1}, "on_each_pair's_order": {"agree": 21, "disagree": 0}}, "PBE0-D3(BJ) against ωB97M-V": {"on_each_member's_sign": {"agree": 6, "disagree": 0, "too_close_to_tell": 1}, "on_each_pair's_order": {"agree": 21, "disagree": 0}, "mean_difference": 0.0786, "mean_absolute_difference_as_percent_of_the_mean_size": 6.1, "mean_absolute_difference_in_changes_between_members_as_percent_of_their_mean_size": 1.7}, "r²SCAN-D4 against ωB97M-V": {"on_each_member's_sign": {"agree": 6, "disagree": 0, "too_close_to_tell": 1}, "on_each_pair's_order": {"agree": 21, "disagree": 0}, "mean_difference": 0.0886, "mean_absolute_difference_as_percent_of_the_mean_size": 6.9, "mean_absolute_difference_in_changes_between_members_as_percent_of_their_mean_size": 1.7}, "B2GP-PLYP-D3(BJ) against ωB97M-V": {"on_each_member's_sign": {"agree": 5, "disagree": 1, "too_close_to_tell": 1}, "on_each_pair's_order": {"agree": 21, "disagree": 0}, "mean_difference": 0.373, "mean_absolute_difference_as_percent_of_the_mean_size": 29.0, "mean_absolute_difference_in_changes_between_members_as_percent_of_their_mean_size": 6.2}, "CCSD(T) against ωB97M-V": {"on_each_member's_sign": {"agree": 6, "disagree": 0, "too_close_to_tell": 1}, "on_each_pair's_order": {"agree": 21, "disagree": 0}, "mean_difference": 0.159, "mean_absolute_difference_as_percent_of_the_mean_size": 12.3, "mean_absolute_difference_in_changes_between_members_as_percent_of_their_mean_size": 2.4}}}, {"quantity": "the threshold at 0 K of dissociative ionisation, in eV", "methods_and_checks": ["A threshold is the least energy that an electron has to bring for the parts at rest, with no barrier or resonance calculated, and a negative one means that the step gives out energy. Single points in PySCF, in a triple-zeta basis with diffuse functions (quadruple zeta for CCSD(T)), on ωB97X-D3(BJ) structures, with a shared spin–orbit shift and, unless the value is vertical, zero-point energy. A member may never have been made. Each ion has the lowest form that any start reached. Other isomers weren't searched for, and may lie lower. The check that follows covers only the members that are marked as within it. On 16 measured thresholds of dissociative ionisation (of halomethanes, three hydrides and three carbonyls), ωB97M-V is off by a mean of 0.25 eV (2.1%), which passes the limit of 3% that was set beforehand, as do its trends."], "members": [{"member": "e⁻ + Ga(O)H → GaO⁺ + H + 2 e⁻ (X = H)", "note": "ωB97M-V is 0.38 eV from CCSD(T) for this value, so the main value is unsure.", "ωB97M-V": 12.74, "PBE0-D3(BJ)": 12.63, "r²SCAN-D4": 12.9, "B2GP-PLYP-D3(BJ)": 13.0, "CCSD(T)": 13.12}, {"member": "e⁻ + Ga(O)Me → GaO⁺ + CH3 + 2 e⁻ (X = Me)", "ωB97M-V": 12.68, "PBE0-D3(BJ)": 12.61, "r²SCAN-D4": 12.69, "B2GP-PLYP-D3(BJ)": 12.95, "CCSD(T)": 13.01}, {"member": "e⁻ + GaOF → GaO⁺ + F + 2 e⁻ (X = F)", "note": "ωB97M-V is 0.42 eV from CCSD(T) for this value, so the main value is unsure.", "ωB97M-V": 14.38, "PBE0-D3(BJ)": 14.27, "r²SCAN-D4": 14.59, "B2GP-PLYP-D3(BJ)": 14.71, "CCSD(T)": 14.79}, {"member": "e⁻ + GaOCl → GaO⁺ + Cl + 2 e⁻ (X = Cl)", "note": "ωB97M-V is 0.35 eV from CCSD(T) for this value, so the main value is unsure.", "ωB97M-V": 13.42, "PBE0-D3(BJ)": 13.41, "r²SCAN-D4": 13.65, "B2GP-PLYP-D3(BJ)": 13.72, "CCSD(T)": 13.77}, {"member": "e⁻ + GaOBr → GaO⁺ + Br + 2 e⁻ (X = Br)", "note": "ωB97M-V is 0.43 eV from CCSD(T) for this value, so the main value is unsure.", "ωB97M-V": 12.8, "PBE0-D3(BJ)": 12.9, "r²SCAN-D4": 13.15, "B2GP-PLYP-D3(BJ)": 13.22, "CCSD(T)": 13.23}, {"member": "e⁻ + GaOI → GaO⁺ + I + 2 e⁻ (X = I)", "note": "ωB97M-V is 0.44 eV from CCSD(T) for this value, so the main value is unsure.", "ωB97M-V": 12.18, "PBE0-D3(BJ)": 12.31, "r²SCAN-D4": 12.53, "B2GP-PLYP-D3(BJ)": 12.67, "CCSD(T)": 12.61}, {"member": "e⁻ + GaO(OH) → GaO⁺ + OH + 2 e⁻ (X = OH, hydroxo)", "note": "ωB97M-V is 0.43 eV from CCSD(T) for this value, so the main value is unsure.", "ωB97M-V": 13.46, "PBE0-D3(BJ)": 13.38, "r²SCAN-D4": 13.61, "B2GP-PLYP-D3(BJ)": 13.81, "CCSD(T)": 13.89}], "agreement": {"margin": 0.05, "all methods": {"on_each_member's_sign": {"agree": 7, "disagree": 0}, "on_each_pair's_order": {"agree": 19, "disagree": 0, "too_close_to_tell": 2}}, "PBE0-D3(BJ) against ωB97M-V": {"on_each_member's_sign": {"agree": 7, "disagree": 0}, "on_each_pair's_order": {"agree": 19, "disagree": 0, "too_close_to_tell": 2}, "mean_difference": -0.0214, "mean_absolute_difference_as_percent_of_the_mean_size": 0.7, "mean_absolute_difference_in_changes_between_members_as_percent_of_their_mean_size": 13.7}, "r²SCAN-D4 against ωB97M-V": {"on_each_member's_sign": {"agree": 7, "disagree": 0}, "on_each_pair's_order": {"agree": 20, "disagree": 0, "too_close_to_tell": 1}, "mean_difference": 0.209, "mean_absolute_difference_as_percent_of_the_mean_size": 1.6, "mean_absolute_difference_in_changes_between_members_as_percent_of_their_mean_size": 16.9}, "B2GP-PLYP-D3(BJ) against ωB97M-V": {"on_each_member's_sign": {"agree": 7, "disagree": 0}, "on_each_pair's_order": {"agree": 19, "disagree": 0, "too_close_to_tell": 2}, "mean_difference": 0.346, "mean_absolute_difference_as_percent_of_the_mean_size": 2.6, "mean_absolute_difference_in_changes_between_members_as_percent_of_their_mean_size": 11.8}, "CCSD(T) against ωB97M-V": {"on_each_member's_sign": {"agree": 7, "disagree": 0}, "on_each_pair's_order": {"agree": 20, "disagree": 0, "too_close_to_tell": 1}, "mean_difference": 0.394, "mean_absolute_difference_as_percent_of_the_mean_size": 3.0, "mean_absolute_difference_in_changes_between_members_as_percent_of_their_mean_size": 5.8}}}, {"quantity": "the threshold at 0 K of dissociative attachment, with the electron on what remains, in eV", "methods_and_checks": ["A threshold is the least energy that an electron has to bring for the parts at rest, with no barrier or resonance calculated, and a negative one means that the step gives out energy. Single points in PySCF, in a triple-zeta basis with diffuse functions (quadruple zeta for CCSD(T)), on ωB97X-D3(BJ) structures, with a shared spin–orbit shift and, unless the value is vertical, zero-point energy. A member may never have been made. Each ion has the lowest form that any start reached. Other isomers weren't searched for, and may lie lower. Thresholds of attachment aren't checked against measurements."], "members": [{"member": "e⁻ + Ga(O)H → GaO⁻ + H (X = H)", "ωB97M-V": 0.42, "PBE0-D3(BJ)": 0.45, "r²SCAN-D4": 0.5, "B2GP-PLYP-D3(BJ)": 0.42, "CCSD(T)": 0.44}, {"member": "e⁻ + Ga(O)Me → GaO⁻ + CH3 (X = Me)", "ωB97M-V": 0.36, "PBE0-D3(BJ)": 0.44, "r²SCAN-D4": 0.29, "B2GP-PLYP-D3(BJ)": 0.36, "CCSD(T)": 0.34}, {"member": "e⁻ + GaOF → GaO⁻ + F (X = F)", "ωB97M-V": 2.06, "PBE0-D3(BJ)": 2.1, "r²SCAN-D4": 2.19, "B2GP-PLYP-D3(BJ)": 2.13, "CCSD(T)": 2.11}, {"member": "e⁻ + GaOCl → GaO⁻ + Cl (X = Cl)", "ωB97M-V": 1.1, "PBE0-D3(BJ)": 1.23, "r²SCAN-D4": 1.25, "B2GP-PLYP-D3(BJ)": 1.14, "CCSD(T)": 1.09}, {"member": "e⁻ + GaOBr → GaO⁻ + Br (X = Br)", "ωB97M-V": 0.48, "PBE0-D3(BJ)": 0.72, "r²SCAN-D4": 0.75, "B2GP-PLYP-D3(BJ)": 0.64, "CCSD(T)": 0.55}, {"member": "e⁻ + GaOI → GaO⁻ + I (X = I)", "ωB97M-V": -0.14, "PBE0-D3(BJ)": 0.14, "r²SCAN-D4": 0.13, "B2GP-PLYP-D3(BJ)": 0.08, "CCSD(T)": -0.06}, {"member": "e⁻ + GaO(OH) → GaO⁻ + OH (X = OH, hydroxo)", "ωB97M-V": 1.15, "PBE0-D3(BJ)": 1.2, "r²SCAN-D4": 1.21, "B2GP-PLYP-D3(BJ)": 1.23, "CCSD(T)": 1.21}], "agreement": {"margin": 0.05, "all methods": {"on_each_member's_sign": {"agree": 6, "disagree": 1}, "on_each_pair's_order": {"agree": 19, "disagree": 0, "too_close_to_tell": 2}}, "PBE0-D3(BJ) against ωB97M-V": {"on_each_member's_sign": {"agree": 6, "disagree": 1}, "on_each_pair's_order": {"agree": 19, "disagree": 0, "too_close_to_tell": 2}, "mean_difference": 0.121, "mean_absolute_difference_as_percent_of_the_mean_size": 14.9, "mean_absolute_difference_in_changes_between_members_as_percent_of_their_mean_size": 13.9}, "r²SCAN-D4 against ωB97M-V": {"on_each_member's_sign": {"agree": 6, "disagree": 1}, "on_each_pair's_order": {"agree": 20, "disagree": 0, "too_close_to_tell": 1}, "mean_difference": 0.127, "mean_absolute_difference_as_percent_of_the_mean_size": 18.0, "mean_absolute_difference_in_changes_between_members_as_percent_of_their_mean_size": 17.0}, "B2GP-PLYP-D3(BJ) against ωB97M-V": {"on_each_member's_sign": {"agree": 6, "disagree": 1}, "on_each_pair's_order": {"agree": 20, "disagree": 0, "too_close_to_tell": 1}, "mean_difference": 0.0814, "mean_absolute_difference_as_percent_of_the_mean_size": 10.0, "mean_absolute_difference_in_changes_between_members_as_percent_of_their_mean_size": 11.5}, "CCSD(T) against ωB97M-V": {"on_each_member's_sign": {"agree": 7, "disagree": 0}, "on_each_pair's_order": {"agree": 20, "disagree": 0, "too_close_to_tell": 1}, "mean_difference": 0.0357, "mean_absolute_difference_as_percent_of_the_mean_size": 5.4, "mean_absolute_difference_in_changes_between_members_as_percent_of_their_mean_size": 5.6}}}]}